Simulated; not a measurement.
{"material": "amorphous Si₇₈La₂₂ oxide", "family": "silicate glasses and oxynitrides", "design": {"base": "Si", "second": "La", "second_percent": 22, "third": null, "third_percent": 0, "fourth": null, "fourth_percent": 0, "nitrogen": 0}, "nominal_atomic_percent": {"La": 7.61, "O": 65.4, "Si": 26.99}, "method": "The learned potential PET-MAD-S 1.6 cooled 6 melts of about 103 atoms (starting temperature 3800 to 4300 K) at 84 to 94 K/ps, with its pressure corrected to DFT's, to 45% of their starting temperature, and then to 300 K in a few ps. r²SCAN+rVV10 then relaxed each glass's atoms and volume at 0 K. Springs kept the hot anions from pairing. So fast a quench leaves more disorder than a real glass has, and the composition may really crystallise or unmix. VASP then calculated the cells in r²SCAN+rVV10 at one k-point, without spin. A cell counts as relaxed if no force is over 0.15 eV/Å. A learned potential proposes how the ions follow a strain or a field, and directions in which it slides are pinned. That can leave one cell's modulus a fifth too high. The moduli are Voigt's averages, an upper bound. Neighbours are counted within 1.32 times the cation's usual distance to its three nearest anions, and their means are over the cations. The mean bond length averages each kind of bond's median. The formation energy is from the elements' crystals and molecules, whose runs had their own cutoff and k-meshes, with no correction. ε∞ and the Born charges are plain r²SCAN's. The spectrum is VASP's r²SCAN+U, with a U of 3 eV on La's 4f shell, in Dudarev's form. It is of independent electrons on a 2×2×2 mesh, with the empty bands raised by HSE06's shift from r²SCAN+U's levels. Tauc's line is fitted where α is 30,000 to 200,000 per cm, and no gap is given where it ends well below the cells' lowest transitions. The index is at 633 nm, from ε∞ in a finite field, with that spectrum's dispersion.", "check_against_measurements": {"summary": "Against measurements on dense films and bulk glasses of oxides and oxynitrides, this method's mean error, and its root-mean-square error in a change, were: density 1% low and 5% (45 cases); Young's modulus 18% low and 21% (29 cases); index 1% high and 3% (34 cases); dielectric constant κ 3% low and 37% (76 cases); Tauc gap 13% low and 23% (31 cases, and 1 with no value). Over amorphous materials of all sorts, they were 1% high and 2% for 50 bond lengths, and 1% high and 13% for 53 coordination numbers. No formation energy or thermal conductivity was compared. Those cases had no U on La, so the Tauc gap and the index with it haven't been compared with measurements.", "properties": {"density": {"bar": "met", "least_change_taken_as_resolved": "12%"}, "Young's modulus": {"bar": "missed, with an error in a change of 21% (23% among films), against a bar of 11% and 64% for predicting no change", "least_change_taken_as_resolved": "26%"}, "refractive index": {"bar": "missed, with an error in a change of 4.1% among films, against a bar of 3.5% and 19% for predicting no change", "least_change_taken_as_resolved": "7%"}, "dielectric constant κ": {"bar": "missed, with an error in a change of 37% (45% among films), against a bar of 15% and 90% for predicting no change", "least_change_taken_as_resolved": "57%"}, "Tauc gap": {"bar": "missed, with an error in a change of 23%, against a bar of 9% and 39% for predicting no change", "least_change_taken_as_resolved": "26%"}, "mean bond length": {"bar": "missed, with an error in a change of 2.7% among films, against a bar of 2% and 22% for predicting no change", "least_change_taken_as_resolved": "4%"}, "mean coordination number": {"bar": "missed, with an error in a change of 13% (15% among films), against a bar of 10% and 69% for predicting no change", "least_change_taken_as_resolved": "17%"}}}, "density_g_per_cm3": {"mean": 3.318, "standard_error": 0.022, "cells": 6}, "youngs_modulus_gpa": {"mean": 67.423, "standard_error": 2.379, "cells": 6}, "refractive_index": {"mean": 1.621, "standard_error": 0.005, "cells": 4}, "static_dielectric_constant": {"mean": 7.79, "standard_error": 0.272, "cells": 4}, "tauc_gap_ev": {"mean": 6.561, "standard_error": 0.111, "cells": 4}, "mean_coordination": {"mean": 4.626, "standard_error": 0.032, "cells": 6}, "mean_bond_length_angstrom": {"mean": 1.918, "standard_error": 0.007, "cells": 6}, "formation_energy_ev_per_atom": {"mean": -3.151, "standard_error": 0.004, "cells": 6}, "reuss_lower_bound_on_youngs_modulus_gpa": 60.863, "neighbours": {"La": {"O": {"number": 6.729, "median_distance_angstrom": 2.525}}, "O": {"La": {"number": 0.8, "median_distance_angstrom": 2.525}, "Si": {"number": 1.651, "median_distance_angstrom": 1.625}}, "Si": {"O": {"number": 4.018, "median_distance_angstrom": 1.625}}}, "spectrum": {"note": "Near and below the gap it includes the defect states that so fast a quench leaves.", "photon_energy_ev": [5.6, 6.1, 6.6, 7.1, 7.6, 8.1, 8.6, 9.1, 9.6], "epsilon_2": [0.0, 0.006, 0.043, 0.154, 0.448, 0.861, 1.509, 1.851, 1.998]}, "notes_on_the_results": {"remarks": ["HSE06's highest filled and lowest empty levels at Γ, which may be a defect's, lie 5.60, 5.76, 5.83, 6.32 eV apart in the cells. It puts the six levels on each side of the gap 1.19 eV further apart, on average, than r²SCAN+U does.", "Tauc's line is fitted to the cells' mean r²SCAN+U spectrum of independent electrons, raised by that much, where α is 30,000 to 200,000 cm⁻¹. α first reaches 10,000 cm⁻¹ at 6.75 eV and 100,000 cm⁻¹ at 7.70 eV.", "The cells' own indices are 1.630, 1.618, 1.627, 1.609, and those cells' mean density is 3.311 g/cm³."]}, "run_times": ["melt and quench on the learned potential PET-MAD-S 1.6, 2 runs (101 atoms): 6,227 to 6,535 s each on 4 vCPUs (Intel Xeon).", "r²SCAN+rVV10 relaxation in VASP, 6 runs (101 to 104 atoms): 324 to 474 s each on 16 vCPUs (AMD EPYC, Intel Xeon).", "r²SCAN response to a field in VASP, 4 runs (101 to 104 atoms): 1,064 to 2,120 s each on 16 vCPUs (AMD EPYC, Intel Xeon).", "r²SCAN response to a field in VASP (again, by damped steps, as the Born charges had missed their sum rule), 2 runs (101 atoms): 1,670 to 1,953 s each on 16 vCPUs (AMD EPYC).", "r²SCAN+rVV10 force constants in VASP, 4 runs (101 to 104 atoms): 430 to 1,090 s each on 16 vCPUs (AMD EPYC, Intel Xeon).", "r²SCAN+rVV10 elastic constants in VASP, 6 runs (101 to 104 atoms): 887 to 1,551 s each on 16 vCPUs (AMD EPYC, Intel Xeon).", "HSE06 levels in VASP, 4 runs (101 to 104 atoms): 192 to 253 s each on 16 vCPUs (Intel Xeon).", "melt and quench on the learned potential PET-MAD-S 1.6 (with VASP's single points, to correct its pressure), 4 runs (104 atoms): 5,737 to 8,808 s each on 4 vCPUs (AMD EPYC).", "r²SCAN+U levels in VASP, 4 runs (101 to 104 atoms): 190 to 314 s each on 4 vCPUs (AMD EPYC).", "r²SCAN+U optical spectrum in VASP, 4 runs (101 to 104 atoms): 631 to 856 s each on 16 vCPUs (AMD EPYC, Intel Xeon)."]}